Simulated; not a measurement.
{"formula": "MnAu7In2Sb2", "space_group": "I4/mmm", "property": "band gap", "method": {"name": "HSE06, without phonons or spin–orbit coupling", "program": "dft", "known_error": "In our tests HSE06 closed several narrow gaps, of up to 0.3 eV, and an optical one of 0.75 eV. A zero can also be false where the real crystal has a lower symmetry."}, "notes": ["The run keeps the crystal's symmetry, so it could miss a gap that needs orbitals or charges to order.", "The remaining notes are on the crystal's structure and ground state.", "r²SCAN can give a metal moments that are too large, or that the real one lacks, and can choose the wrong order."], "caution": "The crystal's structure or ground state is in some doubt; see the notes after the results.", "structure": {"cell": {"a": 4.022, "c": 33.019}, "sites": [["Mn", "2a", 0, 0, 0], ["Au", "2b", 0, 0, 0.5], ["Au", "4e", 0, 0, 0.2952], ["Au", "8g", 0, 0.5, 0.0637], ["In", "4e", 0, 0, 0.3763], ["Sb", "4e", 0, 0, 0.212]], "relaxed_in": "r²SCAN", "starting_structure": "a calculated one from the Alexandria database"}, "values": {"band_gap_eV": 0.0}, "ground_state": {"method": "r²SCAN", "program": "dft", "energy_above_hull_meV_per_atom": 82, "band_gap_eV": 0.0, "band_gap_with_spin_orbit_eV": 0.0, "magnetic_order": "antiferromagnetic"}, "notes_on_the_results": {"notes": ["The remaining notes are on the crystal's structure and ground state.", "In its magnetic order, a distortion strains the crystal by up to 0.4%, which is averaged out in the structure that is given."]}, "run_times": {"this_property": ["HSE06 single point with band energies (24 atoms, 15 k-points, bands at 13 k-points, spin-polarised): 3.5 min on 32 vCPUs (Intel Xeon).", "HSE06 single point (24 atoms, 15 k-points, spin-polarised): 1.7 min on 16 vCPUs (Intel Xeon).", "Together these used 2.3 vCPU-hours."]}}